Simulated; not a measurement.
{"material": "amorphous SiO₂/largely crystalline HfO₂ with an oxide layer of 75% Ac and 25% Ga", "family": "dipole layers between amorphous silica and largely crystalline hafnia", "design": {"dopant": "Ac", "codopant": "Ga", "share": 25}, "added_cations_1e14_per_cm2": {"Ac": 5.44, "Ga": 1.81}, "method": "Learned potentials made this structure. NEP89 quenched the two films, and PET-MAD relaxed them, and then, with every mass set to 25 u, melted the middle of the stack at 5000 K, held it at 3200 K for 4.5 ps, cooled it to 1400 K in 9 ps and then to 100 K, and relaxed it. r²SCAN at 500 eV (PAW, Γ point, dipole correction) then relaxed it for up to 12 steps, towards 0.12 eV/Å. Atoms tagged 0 stayed where the potentials put them, and those tagged 2 moved as one body. The undoped stacks' and crystalline oxides' values were calculated beforehand in the DFT code, with the same PAW files. A threshold shift is the vacuum step of a blank, which is the same stack with a layer of HfO₂, less this stack's.", "check_against_measurements": "This method missed its check: for six elements, differences between mean shifts were 0.32 V off, where 0.25 was allowed and predicting no change gives 0.44. That supports a large change's direction, and not its size. The other quantities are unchecked. No measured shift was compared for Ac. No measured shift was compared for Ga.", "limits": "There is no silicon channel, gate metal or fixed charge, and the layer was put at the interface by hand. The potentials have no explicit long-range electrostatics. PET-MAD's energies favour large dipoles more than r²SCAN's do, so it probably exaggerates differences between layers. The slab's free faces can set its gap. The melt's height is fixed by an assumed volume for each oxide, which the added thickness mostly repeats.", "note": "This is one small glass. Its step scatters from glass to glass by 0.6 to 1.2 V, depending on the layer, so only the mean of many is a prediction. A state's shares are as the DFT code divides it among the atoms, and another division would give other shares.", "zero_of_the_shifts": "The blank only adds HfO₂ to HfO₂, which should shift nothing, yet its vacuum step lies 0.26 ± 0.05 V from that of the stack with no layer, for an unknown cause. So the zero of these shifts is unsure by about that much, and those from the blank were mostly more negative than the measured ones.", "threshold_shift_of_all_cells_V": {"mean": -0.491, "standard_error": 0.072, "cells": 126, "mean_from_the_stack_with_no_layer": -0.238}, "left_out_of_the_mean_because": "the gap was under 0.2 eV", "r2SCAN": {"vacuum_step_hafnia_less_silica_eV": -0.605, "slab_gap_eV": 0.011, "highest_filled_state_shares": {"O": 0.94, "Si": 0.02, "Hf": 0.02, "Ac": 0.01, "Ga": 0.01}, "lowest_empty_state_shares": {"O": 0.36, "Si": 0.63, "Hf": 0.0, "Ac": 0.0, "Ga": 0.0}, "threshold_shift_V": -0.784, "largest_force_left_eV_per_angstrom": 0.141, "dopants": {"Ac": {"effective_coordination_number": 5.7, "oxygen_bond_angstrom": 2.524, "share_of_its_oxygens_on_Si": 0.4, "share_of_its_oxygens_on_Hf": 0.57}, "Ga": {"effective_coordination_number": 4.51, "oxygen_bond_angstrom": 1.918, "share_of_its_oxygens_on_Si": 0.22, "share_of_its_oxygens_on_Hf": 0.56}}, "Si_O_Si_bridges": 42, "oxygens_on_one_Si": 11, "O_O_bonds": 0}, "structure_from_the_learned_potentials": {"cell_angstrom": [10.5, 10.5, 30.0], "elements": "O O O Si O O Si Si O O O O O O Si O O Si Si O O O Si O O Si Si Si Si O O O Si Si O O O O O O O O O Si O Si O O O O O O Si Si Si O Si O Si O Si O O Si O Si Si O O O O O O O Hf O O O Hf O O O Hf O O O O Hf Hf Hf O Hf Hf Hf O Hf Hf O Hf O Hf Hf O O O Hf Hf O O O O O Hf O O O Hf O O O Hf Hf O Hf O Hf Hf O O O O O O O O O Hf O O O O O O O Ac O Ac Ac O O O Ga O O Ac O O O O Ac O O Ac Ga", "tags": "00101011101100111000011000001111010101111000110011001100011111110000110021212221121112122211212111211121221221111212221222212111111222112222121211111111111111111111", "positions_angstrom": [[1.993, 1.491, 9.076], [4.124, 2.274, 7.679], [1.637, 9.028, 12.446], [9.264, 4.665, 6.155], [9.506, 8.609, 12.504], [5.684, 2.677, 5.648], [4.653, 9.979, 9.74], [3.829, 4.076, 11.371], [6.484, 9.445, 12.281], [8.797, 4.752, 7.709], [6.787, 6.885, 11.962], [0.878, 5.666, 9.813], [2.145, 7.383, 8.139], [10.11, 0.345, 8.831], [5.532, 5.936, 12.586], [8.378, 0.313, 14.84], [3.571, 3.46, 9.908], [0.971, 0.713, 8.069], [4.201, 2.12, 6.073], [4.209, 0.537, 5.711], [8.827, 8.846, 6.164], [4.066, 2.972, 12.472], [8.583, 0.767, 9.175], [0.707, 1.694, 6.786], [6.186, 9.282, 6.144], [2.077, 8.446, 6.906], [9.853, 7.606, 6.474], [4.667, 9.713, 6.532], [6.854, 0.355, 11.484], [4.637, 7.503, 12.694], [1.256, 2.648, 14.156], [7.06, 1.365, 12.733], [0.854, 7.152, 9.104], [0.666, 2.381, 12.697], [7.365, 2.613, 7.778], [5.658, 5.142, 13.91], [4.688, 10.034, 8.12], [3.253, 10.097, 10.559], [2.653, 5.132, 11.728], [0.64, 8.22, 10.29], [1.575, 1.156, 12.028], [10.065, 7.369, 8.101], [2.804, 2.816, 5.5], [7.881, 3.848, 8.696], [8.187, 0.159, 10.631], [8.342, 1.605, 13.829], [1.689, 9.894, 7.511], [1.978, 3.761, 7.777], [2.486, 9.006, 15.201], [5.109, 5.104, 11.274], [3.549, 8.567, 6.231], [7.71, 10.076, 8.168], [2.532, 10.328, 12.026], [1.083, 5.225, 11.389], [2.926, 2.761, 8.646], [8.186, 3.61, 5.482], [1.425, 3.113, 6.392], [5.278, 8.5, 10.163], [1.629, 7.73, 15.777], [8.442, 8.748, 16.577], [5.772, 8.139, 11.635], [9.659, 1.756, 12.915], [5.632, 0.604, 10.44], [0.378, 8.098, 11.913], [9.304, 6.249, 5.738], [7.235, 2.443, 6.156], [7.643, 9.903, 6.557], [7.726, 0.898, 5.866], [8.676, 2.453, 9.545], [0.512, 3.725, 11.746], [0.268, 4.088, 5.821], [0.856, 7.983, 5.923], [8.398, 4.857, 24.466], [4.02, 6.122, 18.678], [1.853, 3.104, 24.09], [0.222, 7.36, 15.016], [8.395, 1.357, 24.461], [0.382, 10.105, 22.704], [9.768, 8.354, 22.991], [4.316, 1.367, 20.828], [6.952, 8.368, 20.416], [0.38, 3.106, 22.703], [8.368, 0.197, 17.018], [9.531, 8.4, 20.868], [9.26, 4.893, 20.726], [3.105, 10.112, 22.507], [4.214, 8.308, 20.683], [1.854, 10.105, 24.092], [1.854, 6.603, 24.086], [7.105, 6.604, 24.094], [1.276, 6.555, 19.097], [2.907, 3.044, 20.398], [4.52, 8.357, 22.988], [3.056, 10.144, 20.299], [3.148, 8.357, 24.458], [8.069, 10.013, 20.369], [8.125, 6.788, 20.362], [6.662, 3.462, 19.294], [7.101, 3.104, 24.09], [9.476, 10.124, 18.883], [8.188, 2.94, 20.457], [0.255, 4.762, 19.183], [0.705, 1.356, 24.518], [9.402, 3.042, 18.899], [3.148, 4.854, 24.456], [9.768, 1.355, 22.991], [0.297, 1.361, 19.112], [5.957, 8.358, 24.518], [5.63, 3.104, 22.7], [6.871, 1.659, 17.184], [9.537, 1.334, 20.833], [10.153, 1.205, 17.043], [5.656, 1.431, 18.912], [3.107, 6.606, 22.502], [8.089, 6.226, 15.698], [5.632, 6.606, 22.704], [4.515, 1.354, 22.99], [0.707, 4.858, 24.516], [3.405, 2.144, 15.921], [8.356, 10.105, 22.507], [7.103, 10.105, 24.09], [9.766, 4.855, 22.991], [8.398, 8.355, 24.464], [9.612, 6.921, 16.69], [0.707, 8.352, 24.517], [2.894, 6.608, 20.383], [0.426, 8.484, 19.183], [6.985, 1.259, 20.48], [0.848, 8.243, 17.162], [1.472, 3.128, 18.67], [4.35, 4.853, 20.909], [8.355, 6.605, 22.508], [0.382, 6.604, 22.696], [5.956, 4.855, 24.515], [4.33, 10.36, 18.677], [1.77, 4.736, 20.642], [4.519, 4.855, 22.986], [5.954, 1.354, 24.517], [3.101, 3.1, 22.503], [3.147, 1.356, 24.466], [1.556, 10.236, 18.773], [8.352, 3.108, 22.506], [1.79, 8.459, 20.617], [5.634, 10.106, 22.698], [5.541, 8.199, 18.098], [9.27, 7.075, 18.739], [5.228, 2.668, 14.429], [1.607, 0.847, 15.613], [5.399, 4.206, 16.464], [5.553, 8.73, 15.359], [0.503, 6.477, 12.246], [4.128, 8.906, 14.307], [6.738, 6.047, 19.085], [10.282, 5.082, 17.235], [7.956, 8.246, 14.203], [1.764, 1.389, 20.59], [4.222, 3.128, 18.829], [7.82, 2.876, 14.65], [6.972, 10.132, 18.539], [7.703, 4.043, 16.785], [2.667, 6.547, 15.939], [3.695, 10.375, 13.208], [3.118, 4.417, 16.84], [5.32, 4.808, 19.308]]}, "structure_after_r2SCAN": {"cell_angstrom": [10.5, 10.5, 30.0], "elements": "O O O Si O O Si Si O O O O O O Si O O Si Si O O O Si O O Si Si Si Si O O O Si Si O O O O O O O O O Si O Si O O O O O O Si Si Si O Si O Si O Si O O Si O Si Si O O O O O O O Hf O O O Hf O O O Hf O O O O Hf Hf Hf O Hf Hf Hf O Hf Hf O Hf O Hf Hf O O O Hf Hf O O O O O Hf O O O Hf O O O Hf Hf O Hf O Hf Hf O O O O O O O O O Hf O O O O O O O Ac O Ac Ac O O O Ga O O Ac O O O O Ac O O Ac Ga", "tags": "00101011101100111000011000001111010101111000110011001100011111110000110021212221121112122211212111211121221221111212221222212111111222112222121211111111111111111111", "positions_angstrom": [[1.993, 1.491, 9.076], [4.124, 2.274, 7.679], [1.745, 9.056, 12.392], [9.264, 4.665, 6.155], [9.583, 8.644, 12.407], [5.684, 2.677, 5.648], [4.709, 9.991, 9.732], [3.928, 4.039, 11.376], [6.581, 9.459, 12.261], [8.797, 4.752, 7.709], [6.874, 6.894, 11.906], [0.922, 5.672, 9.79], [2.145, 7.383, 8.139], [10.11, 0.345, 8.831], [5.581, 6.004, 12.539], [8.693, 0.391, 14.741], [3.615, 3.445, 9.9], [0.971, 0.713, 8.069], [4.201, 2.12, 6.073], [4.209, 0.537, 5.711], [8.827, 8.846, 6.164], [4.249, 2.96, 12.475], [8.583, 0.752, 9.175], [0.707, 1.694, 6.786], [6.186, 9.282, 6.144], [2.077, 8.446, 6.906], [9.853, 7.606, 6.474], [4.667, 9.713, 6.532], [6.882, 0.381, 11.494], [4.706, 7.522, 12.588], [1.132, 2.762, 14.062], [7.176, 1.387, 12.728], [0.854, 7.152, 9.104], [0.748, 2.389, 12.566], [7.365, 2.613, 7.778], [5.704, 5.311, 13.928], [4.688, 10.034, 8.12], [3.279, 10.084, 10.461], [2.751, 5.106, 11.719], [0.68, 8.242, 10.256], [1.791, 1.215, 12.023], [10.065, 7.369, 8.101], [2.804, 2.816, 5.5], [7.881, 3.848, 8.696], [8.206, 0.182, 10.621], [8.592, 1.623, 13.667], [1.689, 9.894, 7.511], [1.978, 3.761, 7.777], [2.688, 9.411, 15.066], [5.208, 5.082, 11.265], [3.549, 8.567, 6.231], [7.71, 10.076, 8.168], [2.667, 10.336, 11.974], [1.184, 5.238, 11.363], [2.926, 2.761, 8.646], [8.186, 3.61, 5.482], [1.425, 3.113, 6.392], [5.396, 8.536, 10.119], [1.885, 8.07, 15.53], [8.705, 8.867, 16.618], [5.887, 8.166, 11.589], [9.779, 1.663, 12.585], [5.672, 0.638, 10.433], [0.48, 8.128, 11.888], [9.304, 6.249, 5.738], [7.235, 2.443, 6.156], [7.643, 9.903, 6.557], [7.726, 0.898, 5.866], [8.656, 2.516, 9.566], [0.598, 3.73, 11.61], [0.268, 4.088, 5.821], [0.856, 7.983, 5.923], [9.055, 5.135, 24.316], [4.629, 6.469, 18.513], [2.51, 3.382, 23.94], [0.434, 7.694, 14.874], [9.052, 1.635, 24.312], [1.039, 10.383, 22.555], [10.425, 8.632, 22.842], [4.941, 1.662, 20.68], [7.612, 8.657, 20.291], [1.037, 3.384, 22.553], [8.818, 0.378, 16.9], [10.184, 8.681, 20.728], [9.881, 5.161, 20.635], [3.762, 10.39, 22.357], [4.867, 8.579, 20.546], [2.511, 10.383, 23.943], [2.511, 6.881, 23.936], [7.762, 6.882, 23.944], [2.003, 6.816, 18.872], [3.529, 3.369, 20.23], [5.177, 8.635, 22.839], [3.635, 10.44, 20.144], [3.805, 8.635, 24.309], [8.712, 10.307, 20.254], [8.738, 7.04, 20.275], [7.285, 3.652, 19.129], [7.758, 3.382, 23.941], [10.063, 10.356, 18.721], [8.784, 3.224, 20.334], [0.835, 5.118, 19.081], [1.362, 1.634, 24.369], [10.009, 3.358, 18.785], [3.806, 5.132, 24.307], [10.425, 1.633, 22.841], [0.882, 1.659, 18.985], [6.614, 8.636, 24.369], [6.287, 3.382, 22.551], [7.326, 1.845, 16.967], [10.17, 1.616, 20.678], [10.507, 1.536, 16.905], [6.238, 1.696, 18.869], [3.764, 6.884, 22.353], [8.521, 6.289, 15.698], [6.29, 6.884, 22.554], [5.172, 1.632, 22.841], [1.364, 5.136, 24.366], [3.756, 2.814, 15.744], [9.013, 10.383, 22.358], [7.76, 10.383, 23.941], [10.423, 5.133, 22.842], [9.056, 8.633, 24.314], [10.0, 7.141, 16.625], [1.364, 8.63, 24.367], [3.566, 6.866, 20.235], [1.038, 8.734, 19.047], [7.613, 1.541, 20.434], [1.24, 8.456, 17.004], [2.042, 3.451, 18.541], [4.984, 5.104, 20.675], [9.012, 6.883, 22.358], [1.04, 6.882, 22.547], [6.613, 5.133, 24.366], [4.903, 10.636, 18.57], [2.352, 5.042, 20.526], [5.176, 5.133, 22.837], [6.611, 1.632, 24.367], [3.758, 3.378, 22.354], [3.804, 1.634, 24.317], [2.117, 10.513, 18.597], [9.009, 3.386, 22.357], [2.437, 8.725, 20.441], [6.292, 10.384, 22.548], [6.18, 8.456, 18.114], [9.985, 7.183, 18.708], [5.653, 2.918, 14.379], [2.052, 1.275, 15.575], [6.058, 4.699, 16.875], [5.785, 8.803, 15.19], [0.639, 6.506, 12.218], [4.31, 8.976, 14.22], [7.366, 6.294, 19.07], [10.903, 5.354, 17.071], [8.11, 8.287, 14.2], [2.383, 1.679, 20.416], [4.79, 3.326, 18.634], [8.24, 2.99, 14.42], [7.542, 10.486, 18.503], [8.567, 4.016, 16.643], [3.0, 6.93, 15.437], [3.943, 10.351, 13.001], [3.487, 4.991, 16.73], [5.962, 5.024, 18.863]]}, "run_times": ["melt and quench of 2 cells with the learned potential PET-MAD, 64 runs (164 atoms): 3,773 to 7,438 s each on 4 vCPUs (AMD EPYC).", "r²SCAN relaxation, 128 runs (164 atoms): 340 to 8,489 s each on 16 vCPUs (AMD EPYC, Intel Xeon).", "HSE06 single point, 4 runs (164 atoms): 819 to 1,460 s each on 16 vCPUs (AMD EPYC)."]}